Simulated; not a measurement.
{"formula": "Ta5GaAlSn", "space_group": "Fmmm", "property": "plasma frequency and Fermi velocity", "method": {"name": "r²SCAN", "program": "The DFT code and BoltzTraP2 26.3.1", "known_error": "In our tests on 28 metals, its plasma frequencies missed the measured ones by 13% in the median and were mostly too high, most of all in the magnets Fe and FeSn, at 1.7 and 2.6 times the measured."}, "notes": ["BoltzTraP2 interpolated the bands from 350 irreducible k-points. The sums over the Fermi surface are at 300 K, without spin–orbit coupling. The plasma frequency is Drude's, unscreened. All electrons are taken to have one mean free path λ, which isn't calculated. Correlations that make electrons heavier are left out.", "The remaining notes are on the crystal's structure and ground state.", "r²SCAN puts grey tin, the reference for Sn, about 0.1 eV per atom too far below white tin, the metal (against the real difference in Mehl et al., arXiv:2010.07168). So a metal's formation energy can be about 0.1 eV too high for each Sn atom, as our fit to measured intermetallics also finds, with a wide scatter. That changes its energy above the hull only where elemental Sn is a competing phase."], "structure": {"cell": {"a": 5.167, "b": 14.589, "c": 14.82}, "sites": [["Ta", "8g", 0.2456, 0, 0], ["Ta", "16m", 0, 0.1052, 0.1704], ["Ta", "16m", 0, 0.1823, 0.3997], ["Ga", "8h", 0, 0.1643, 0], ["Al", "8f", 0.25, 0.25, 0.25], ["Sn", "8i", 0, 0, 0.3308]], "relaxed_in": "r²SCAN", "starting_structure": "a calculated one, made by putting other elements into a structure from the Materials Project or the Crystallography Open Database and relaxing it with the learned potential PET-OMat"}, "values": {"plasma_frequency_eV": 2.77, "rms_fermi_velocity_1e5_m_per_s": 2.97, "resistivity_times_mean_free_path_1e-16_ohm_m2": 20.4, "lowest_plasma_frequency_eV": 2.36, "highest_plasma_frequency_eV": 3.28, "resistivity_times_mean_free_path_along_best_axis_1e-16_ohm_m2": 16.2, "resistivity_times_mean_free_path_along_worst_axis_1e-16_ohm_m2": 25.3}, "ground_state": {"method": "r²SCAN", "program": "dft", "energy_above_hull_meV_per_atom": 23, "magnetic_order": "none"}, "notes_on_the_results": {"notes": ["The plasma frequency is 3.28 eV along a, 2.57 along b and 2.36 along c, with a root mean square of 2.77. On their own k-mesh, these sums have 0.58 states per eV and atom at the Fermi level.", "The resistivity times λ is 16.2 × 10⁻¹⁶ Ω m² along a, 21.7 along b and 25.3 along c, with a harmonic mean of 20.4."]}, "run_times": {"this_property": ["r²SCAN single point with band energies, 5 runs (16 atoms, 160 k-points): from 13 s (bands at 69 k-points) to 35 s (bands at 320 k-points) on 16 vCPUs (AMD EPYC), summing to 1.8 min.", "BoltzTraP2, band interpolation and Boltzmann transport, 3 runs (16 atoms, 8 bands): from 2 s (69 irreducible k-points) to 3 s (350 irreducible k-points) on 4 vCPUs (Intel Xeon), summing to 8 s.", "Together these used 29 vCPU-minutes."]}}